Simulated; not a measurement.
{"formula": "Ta2O5", "space_group": "C2/c", "property": "a dopant's or impurity's charge states, levels and formation energy", "of": {"defect": "interstitial Li"}, "series": ["Guests between the atoms in Ta2O5 (C2/c)", "Li between the atoms in different crystals"], "results": {"r²SCAN": {"method": {"name": "r²SCAN supercell at one k-point, searched from several starting structures in PBEsol, corrected for its size, and set against HSE06's band edges, with the energies of the states that are stable or nearly so from a larger supercell of 168 atoms", "program": "VASP 6.6.1 for the supercells and the alignment of the band edges, and our DFT code for the host's permittivities, gap in HSE06 and competing phases, with our own scripts for the search, the relaxations and the size correction", "known_error": "As it's run here, against 10 measured levels of interstitials (all in Si or Ge), this method was 0.08 eV off on average, or 7% of the gap (18% at worst), where guessing mid-gap is 27% off. Any that it didn't find in the gap (2) count as at its edge. That passed our mark. The tests of the method as it's run here weren't blind: the calculation, and our rules for which values count, were refined after results on those cases had been seen, though nothing was fitted to them. Formation energies were checked only for 8 interstitial 3d metals in Si, and were 0.43 eV (16%) from measured ones on average, and mostly too low.", "formation_energies": "They are VASP's, all shifted by under 0.01 eV, which is our DFT code's difference from it on single points at a charge of +1, each with its own elements. That is because VASP's PAW files here are lighter."}, "values": {"host_band_gap_in_HSE06_eV": 4.74, "stable_charges": [1, 0], "transition_levels": [{"charges": "+1/0", "rests_on": "a hydrogen-like model with r²SCAN's band mass", "above_valence_band_eV": 4.71, "below_conduction_band_eV": 0.03, "kind": "shallow donor"}], "formation_energy_with_fermi_level_at_valence_band_top_eV": {"+1": -3.71, "0": 1.01}, "formation_energy_with_fermi_level_in_mid_gap_eV": -1.34, "growth_for_these_energies": {"favours_the_defect": "most", "chemical_potentials_from_elements_at_0_K_eV": {"Li": -1.94}, "in_equilibrium_with": ["solid LiTa₄O₈ (structure by analogy)", "solid LiTa₃O₈ from the Materials Project"]}}, "bader_charges": {"method": "Bader's partition of r²SCAN's density in our DFT code, on VASP's structures and spins, in units of e. They are usually much smaller than formal charges.", "by_the_cell's_charge": {"+1": {"guest": 0.89, "nearest_neighbours": [{"element": "O", "count": 5, "mean_charge": -1.23, "in_the_perfect_crystal": -1.17}]}}}, "second_code": {"method": "Our DFT code repeated the stable states in r²SCAN as single points on VASP's structures and spins, with its own PAW files and its own energies of the elements. It then searched each for a lower electronic state, with the spin free and the atoms held. The structures, the band edges, any change in a larger supercell and any hydrogen-like estimate are taken from the first calculation, so those aren't checked.", "formation_energy_from_the_elements_in_mid_gap": {"VASP_eV": -3.28, "dft_eV": -3.28, "difference_as_percent": 0.1}, "search_by_charge": {"+1": "It found no state more than 0.05 eV lower."}}}, "HSE06": {"method": {"name": "HSE06 supercell at one k-point, with the atoms relaxed from where r²SCAN left them after a search in PBEsol, and corrected for its size, with r²SCAN's changes of energy in a larger supercell of 168 atoms", "program": "Our DFT code, after the semilocal runs in VASP 6.6.1, with our own scripts for the search, the relaxations and the size correction", "known_error": "As it's run here, against 9 measured levels of interstitials (all in Si or Ge), this method was 0.13 eV off on average, or 12% of the gap (28% at worst), where guessing mid-gap is 26% off. Any that it didn't find in the gap (2) count as at its edge. That missed our pass mark, since it lacked over a fifth of the levels. It gave no value for 1 more. The tests of the method as it's run here weren't blind: the calculation, and our rules for which values count, were refined after results on those cases had been seen, though nothing was fitted to them."}, "values": {"host_band_gap_eV": 4.75, "stable_charges": [1, 0], "transition_levels": [{"charges": "+1/0", "above_valence_band_eV": 4.65, "below_conduction_band_eV": 0.1, "doubt": "One of its states may have a widely spread carrier, so it is less sure"}]}}, "DD-RSH-CAM": {"method": {"name": "DD-RSH-CAM supercell at one k-point, with the atoms relaxed from where r²SCAN left them after a search in PBEsol, and corrected for its size, with r²SCAN's changes of energy in a larger supercell of 168 atoms", "program": "Our DFT code, after the semilocal runs in VASP 6.6.1, with our own scripts for the search, the relaxations and the size correction", "known_error": "As it's run here, against 9 measured levels of interstitials (all in Si or Ge), this method was 0.23 eV off on average, or 20% of the gap (54% at worst), and mostly too high, where guessing mid-gap is 26% off. Any that it didn't find in the gap (2) count as at its edge. That missed our pass mark, since it lacked over a fifth of the levels. It gave no value for 1 more. The tests of the method as it's run here weren't blind: the calculation, and our rules for which values count, were refined after results on those cases had been seen, though nothing was fitted to them."}, "values": {"stable_charges": null, "transition_levels": null}}}, "agreement": "The functionals r²SCAN and HSE06 agree that this defect can turn positive (a donor level), and that it is stable at a charge of +1 and 0. A level counts here however deep it is, and needn't dope the crystal. The defect has no settled list of charges in DD-RSH-CAM. The one level that can be compared is (+1/0): r²SCAN and HSE06 put it 99% and 98% of the way up their gaps, and differ by 1% of the gap. In r²SCAN it is taken as shallow, with a hydrogen-like model's depth. Levels that aren't settled in DD-RSH-CAM are left out of this comparison, and may differ more. These results aren't independent: the hybrids start from r²SCAN's structures and spins, or from each other's, and try no other charge, and r²SCAN takes HSE06's band edges.", "formation_energy_from_the_elements_in_mid_gap": {"about": "The guest comes from its element at 0 K, and any atom that it replaces returns to its own, so no compound limits their chemical potentials. The Fermi level is in the middle of HSE06's gap, and each method has its own lowest charge there. The elements have r²SCAN's structures and magnetic orders in each method, but for weak moments and moves worth under 0.05 eV, and any change that r²SCAN found in a larger supercell is added in each. Unless it's noted otherwise, the r²SCAN and rev-vdW-DF2 values are VASP's, shifted by our DFT code's difference from it on single points in r²SCAN. The HSE06 value comes from the same code and supercells as its levels, with no dispersion forces. The rev-vdW-DF2 value comes from single points in VASP on r²SCAN's structures and spins, at each charge within 0.5 eV of the lowest in r²SCAN. HSE06's and rev-vdW-DF2's formation energies haven't been checked against measurements.", "r²SCAN": {"program": "VASP, shifted towards our DFT code", "charge": 1, "energy_eV": -3.28}, "HSE06": {"program": "our DFT code", "charge": 1, "energy_eV": -3.26, "by_charge_with_fermi_level_at_valence_band_top_eV": {"+1": -5.63, "0": -0.99}}, "rev-vdW-DF2": {"program": "VASP, shifted towards our DFT code", "charge": 1, "energy_eV": -3.18}, "agreement": {"on_the_sign": "they agree", "spread_eV": 0.1, "spread_as_percent_of_the_mean_size": 3}}, "explaining_quantities": {"about": "These are for the first supercell, and the charges that came out stable, except those whose energy is only an estimate. Each functional relaxes from the last one's structure, and stops once it's predicted to gain under 8 meV more (16 in r²SCAN, after its first step), so distances may be a few hundredths of an Å off its own minimum, or still the last one's. One k-point can split bonds that should be equal, by as much as 6% for a soft centre in a narrow gap, and so a splitting of that size doesn't show a real distortion. A guest's move off its site may be false too. Orbitals are Kohn–Sham ones at the supercell's one k-point, which misses the band edges, and count from that functional's own valence-band top with no correction for the cell's charge, so they aren't transition levels. The nearest atoms needn't all be bonded.", "host_band_edges_on_r²SCAN's_structure_with_the_mean_potentials_aligned": {"r²SCAN": {"valence_band_top_eV": 0.0, "conduction_band_bottom_eV": 3.63}, "HSE06": {"valence_band_top_eV": -0.72, "conduction_band_bottom_eV": 4.02}}, "host_static_permittivity_in_r²SCAN_principal_values": [20.1, 29.1, 47.3], "r²SCAN": {"moments_and_shares": "within VASP's atomic spheres", "by_charge": {"+1": {"no_atom_moved_in_this_functional": true, "nearest_atoms_Å": {"O": [1.91, 1.92, 1.93, 2.05, 2.27]}, "largest_move_of_a_host_atom_Å": 0.11, "the_cell's_moment_μB": 0, "highest_filled_orbital": {"eV": -0.16, "percent_on_the_guest": 0}, "lowest_empty_orbital": {"eV": 3.73, "percent_on_the_guest": 0}}}}, "HSE06": {"moments_and_shares": "Hirshfeld's and Voronoi's, in our DFT code", "by_charge": {"+1": {"nearest_atoms_Å": {"O": [1.94, 1.94, 1.94, 2.05, 2.26]}, "largest_move_of_a_host_atom_Å": 0.1, "the_cell's_moment_μB": 0, "highest_filled_orbital": {"eV": -0.16, "percent_on_the_guest": 0}, "lowest_empty_orbital": {"eV": 4.87, "percent_on_the_guest": 0}}, "0": {"nearest_atoms_Å": {"O": [1.93, 1.93, 1.94, 2.06, 2.28]}, "largest_move_of_a_host_atom_Å": 0.1, "the_cell's_moment_μB": 1, "moment_on_the_guest_μB": 0.0, "highest_filled_orbital": {"eV": 4.44, "percent_on_the_guest": 0}, "lowest_empty_orbital": {"eV": 4.85, "percent_on_the_guest": 0}}}}, "DD-RSH-CAM": {"moments_and_shares": "Hirshfeld's and Voronoi's, in our DFT code", "by_charge": {"+1": {"is_settled": false, "nearest_atoms_Å": {"O": [1.96, 1.96, 1.96, 2.04, 2.25]}, "largest_move_of_a_host_atom_Å": 0.11, "the_cell's_moment_μB": 0, "highest_filled_orbital": {"eV": -0.17, "percent_on_the_guest": 0}, "lowest_empty_orbital": {"eV": 5.76, "percent_on_the_guest": 0}}, "0": {"is_settled": false, "nearest_atoms_Å": {"O": [1.93, 1.94, 1.95, 2.06, 2.27]}, "largest_move_of_a_host_atom_Å": 0.1, "the_cell's_moment_μB": 1, "moment_on_the_guest_μB": 0.0, "highest_filled_orbital": {"eV": 4.82, "percent_on_the_guest": 0}, "lowest_empty_orbital": {"eV": 5.74, "percent_on_the_guest": 0}}}}}, "structure": {"host": {"relaxed_in": "r²SCAN", "relaxed_by": "our DFT code", "cell": {"a": 12.823, "b": 4.867, "c": 5.535, "beta": 103.8}, "sites": [["Ta", "8f", 0.1403, 0.2463, 0.2657], ["O", "4e", 0, 0.1033, 0.25], ["O", "8f", 0.1103, 0.4453, 0.9752], ["O", "8f", 0.2049, 0.0705, 0.6276]], "starting_structure": "a calculated one from the Open Quantum Materials Database"}, "defect_in_r²SCAN": {"supercell_vectors_Å": [[6.411, -7.301, 0.028], [-7.755, -2.434, 5.341], [-5.068, -7.301, -5.397]], "the_16_nearest_atoms_from_the_guest_by_charge_Å": {"+1": [["O", -0.47, 1.79, 0.48], ["O", 0.59, -0.81, 1.64], ["O", -1.59, -0.81, -0.73], ["O", 1.24, -1.34, -0.94], ["O", 0.16, 0.78, -2.13], ["O", 2.24, 0.98, -0.16], ["Ta", 1.3, -2.41, 0.57], ["Ta", -1.63, 0.12, -2.36], ["Ta", 1.99, 0.12, -2.15], ["Ta", 1.32, 2.6, 0.58], ["O", -0.5, -3.04, 0.48], ["O", -2.28, -1.36, 1.93], ["Ta", 0.62, 0.13, 3.24], ["Ta", -2.29, -2.36, 0.38], ["Ta", -2.26, 2.52, 0.37], ["O", 1.63, 1.69, 2.52]]}}}, "notes": {"on all the methods": ["Charges from +1 to −1 were calculated, in a supercell of 70 atoms whose images lie 9.7 Å apart. There, at one mean-value k-point, away from Γ, VASP relaxed 30 defect structures with PBEsol, and then, with r²SCAN, the best at each charge that the defect held. A relaxation stops, often at its first step in the second functional, once it is predicted to gain under 4 meV more in the first or 8 meV in the second (16 after its first step), and that gain is counted. One that runs out of steps may have up to 50 meV left. The size correction (after Kumagai and Oba) uses a static permittivity of 20 to 47 by axis. Of the structures in PBEsol, 12 began from random places, at a charge of +1. Where PBEsol left other forms near the best there, the lowest few were relaxed in r²SCAN too. That stage found no clearly lower state that is counted.", "Only its likeliest places and some random ones were calculated, so a lower one may have been missed.", "A guest that takes a host atom's site, and leaves that atom between the others, can count as this defect too, but the search often misses such forms. The values aren't compared with those of the two as separate defects, which may cost less.", "Every value leaves out spin–orbit coupling, which in r²SCAN narrows the host's gap by 0.03 eV (1%).", "The host was relaxed with its symmetry kept. On a coarser k-mesh that both codes took, VASP's gap with the supercell's PAW files differs from our DFT code's in HSE06 by −0.093 eV (−2.0%), and in DD-RSH-CAM by −0.162 eV (−2.9%). The conduction-band bottom is set by our DFT code's gap, so depths below it from VASP's cells would change by as much against VASP's own.", "DD-RSH-CAM's share of exact exchange comes from the electronic permittivity in r²SCAN, and wasn't made self-consistent. Fitted to the screening in the random-phase approximation on r²SCAN's bands, its inverse range is 1.43 Å⁻¹.", "The search can still miss a lower structure. In 91 settled defects of a random sample, twelve further random starting structures at each charge that they held lowered the least energy at some Fermi level by over 0.1 eV in 11, in r²SCAN's first supercell. The median of those falls was 0.4 eV (17% of the gap), and the largest 1.9 eV. Counting unstable charges too, 27 of 424 states fell by over 0.1 eV. This record's values include no such further random structures.", "To scale any error here, 0.1 eV is 2.1% of this crystal's gap in HSE06. The tests and other runs of ours that the methods' notes cite mostly used earlier builds of the programs."], "on r²SCAN": ["Aligned by the mean electrostatic potential, HSE06's valence-band top lies 0.72 eV below r²SCAN's, and its conduction-band bottom 0.39 eV above r²SCAN's, whose gap is 3.63 eV with the supercell's settings. Unless it is said below, a deep level stays put while those edges move, so its depth changes by that edge's shift.", "With r²SCAN, VASP also relaxed the states that are stable or nearly so in a larger supercell, of 168 atoms whose images lie 12.8 Å apart, and corrected them likewise. That changed their energies by 0.00 eV at +1. One more state was run in that cell, but at a charge of 0 in a form that isn't r²SCAN's stable one, a carrier that was held in the first cell didn't stay localised there by our test, which can be too strict, so its energy is less sure. The results include those changes, while the structures are the first cell's. Any other charge takes the change of the nearest one that was repeated. Counting from the valence-band top, the first cell alone gave (+1/0) shallow, about 0.028 eV from the conduction-band bottom by a hydrogen-like model.", "The level (+1/0) is shallow: no deeper state of its electron was found by a search that began in PBEsol, and a hydrogen-like model with a calculated band mass of 1.9 free-electron masses binds it by roughly 0.028 eV.", "At a charge of +1, it has 5 O at 1.91 to 2.27 Å.", "From its element at 0 K, whatever else that would form, it costs 1.94 eV less.", "O₂ is taken as no richer than at 1000 K and 1 bar, and all else is at 0 K. With the Fermi level less than 3.71 eV above the valence-band top its energy is below zero, so it would form until it had pushed the Fermi level back.", "In such a compound of Ta, HSE06's gap may be too wide as well as too narrow, and the levels' depths err with it. The edges' error also passes into the formation energies of charged states, and of those with a shallow or localised carrier.", "The chemical potentials rest on energies at 0 K in r²SCAN, by our DFT code, of the elements, the host and any competing phases, each relaxed within its symmetry and searched for lower magnetic states in small cells. Those phases were picked from lists of known and predicted crystals by earlier calculations and learned potentials' estimates, so one may have been missed. Unmeasured cells that seem to be only the host with a little of the guest weren't counted.", "The potentials depend on a compound of which our lists have no measured structure. If it isn't really so stable, the defect would usually cost less.", "Only the nearest neighbours are listed, so longer bonds may be left out."], "on HSE06": ["Our DFT code then relaxed the perfect cell and three of the defect's structures in HSE06, on the same lattice. The perfect cell's atoms moved by up to 0.04 Å, which gained 0.10 eV, and the defect's structures were given the same moves beforehand. The valence-band top and the gap of 4.75 eV are HSE06's by our DFT code for the crystal's own cell, whose atoms were relaxed likewise, but on a k-mesh and with its symmetry kept. That widened the gap by 0.01 eV.", "A carrier is widely spread in the hybrid. Such an electron's level is less sure.", "At each structure's end our DFT code searched for a lower electronic state, with the net spin free. The atoms were held in that search, so it can miss a state that is lower only once they have moved. For the states that count it found none more than 0.03 eV lower.", "With r²SCAN, VASP also relaxed the states that are stable or nearly so in a larger supercell, of 168 atoms whose images lie 12.8 Å apart, and corrected them likewise. That changed their energies by 0.00 eV at +1. One more state was run in that cell, but at a charge of 0 in a form that isn't r²SCAN's stable one, a carrier that was held in the first cell didn't stay localised there by our test, which can be too strict, so its energy is less sure. HSE06 wasn't run in that cell, and its energies at those charges are given the same changes. Any other charge takes the change of the nearest one that was repeated.", "As the Fermi level rises through the gap, the defect's charge goes from +1 to 0. (+1/0) lies 4.65 eV above the valence-band top and 0.10 eV below the conduction-band bottom. No negative state was found to be stable in the gap.", "Counting from the valence-band top, the study from r²SCAN's energies, in HSE06's gap of 4.74 eV on r²SCAN's structure, has (+1/0) shallow, about 0.028 eV from the conduction-band bottom by a hydrogen-like model.", "At a charge of +1, it has 5 O at 1.94 to 2.26 Å. At a charge of 0, with one unpaired electron and 50% of the atoms' spin on four Ta, it has 5 O at 1.93 to 2.28 Å.", "The defect's own relaxation in HSE06 gained 0.01 eV at +1 and 0.31 eV at 0. At a charge of 0 a carrier has a wide orbital, which in so small a cell gains up to 0.16 eV too much by exchange with itself, so it may be bound that much less.", "These further numbers aren't settled. Another state at a charge of 0 isn't counted, since some of the charge is in a band. If it is counted, then by HSE06's own states, at +1 and 0, (+1/0) lies 0.10 eV below the conduction-band bottom. The energy of so spread an electron depends on the cell. At its one k-point, the perfect crystal's lowest empty level lies 0.13 eV above the conduction-band bottom, and the electron gains up to 0.16 eV by exchange with itself.", "In such a compound of Ta, HSE06's gap may be too wide as well as too narrow, and the levels' depths err with it.", "Only the nearest neighbours are listed, so longer bonds may be left out."], "on DD-RSH-CAM": ["Our DFT code then relaxed the perfect cell and three of the defect's structures in DD-RSH-CAM, on the same lattice. The perfect cell's atoms moved by up to 0.07 Å, which gained 0.39 eV, and the defect's structures were given the same moves beforehand. The valence-band top and the gap of 5.64 eV are DD-RSH-CAM's by our DFT code for the crystal's own cell, whose atoms were relaxed likewise, but on a k-mesh and with its symmetry kept. That widened the gap by 0.02 eV. DD-RSH-CAM's share of exact exchange falls from 100% at short range to 19% at long range, which is the inverse of the crystal's electronic permittivity, and is half way between at 0.3 Å. Where a band edge is made of d levels whose shell isn't full, DD-RSH-CAM's gap can be far too wide: by 1 to 3 eV in the monoxides from MnO to NiO (Liu et al., 2020, J. Phys.: Condens. Matter 32, 015502). In our tests it is 0.7 eV too wide in TiO₂, whose shell is empty, and in LiCoO₂, whose cobalt has no moment, it is 6.5 eV where HSE06 gives 4.2.", "At each structure's end our DFT code searched for a lower electronic state, with the net spin free. The atoms were held in that search, so it can miss a state that is lower only once they have moved. For the states that count it found none more than 0.03 eV lower.", "With r²SCAN, VASP also relaxed the states that are stable or nearly so in a larger supercell, of 168 atoms whose images lie 12.8 Å apart, and corrected them likewise. That changed their energies by 0.00 eV at +1. One more state was run in that cell, but at a charge of 0 in a form that isn't r²SCAN's stable one, a carrier that was held in the first cell didn't stay localised there by our test, which can be too strict, so its energy is less sure. DD-RSH-CAM wasn't run in that cell, and its energies at those charges are given the same changes. Any other charge takes the change of the nearest one that was repeated.", "Its levels in DD-RSH-CAM aren't settled, since at a charge of 0 a carrier has a wide orbital, which in so small a cell gains up to 0.4 eV too much by exchange with itself.", "Counting from the valence-band top, the study from r²SCAN's energies, in HSE06's gap of 4.7 eV, has (+1/0) shallow, about 0.028 eV from the conduction-band bottom by a hydrogen-like model.", "These further numbers aren't settled. By DD-RSH-CAM's own states, at +1 and 0, (+1/0) lies 0.35 eV below the conduction-band bottom. The energy of so spread an electron depends on the cell. At its one k-point, the perfect crystal's lowest empty level lies 0.14 eV above the conduction-band bottom, and the electron gains up to 0.37 eV by exchange with itself."]}, "run_times": ["HSE06 single point, with a search for lower states, in our DFT code (70 atoms): 459 s on 8 vCPUs (AMD EPYC).", "HSE06 relaxation, with a search for lower states, in our DFT code, 4 runs (70 to 71 atoms): 289 to 3,159 s each on 8 vCPUs (AMD EPYC, Intel Xeon).", "HSE06 band edges of the host in our DFT code (14 atoms): 24 s on 16 vCPUs (AMD EPYC).", "HSE06 relaxation of the host's own cell in our DFT code (14 atoms): 191 s on 8 vCPUs (Intel Xeon).", "HSE06 band edges of the host in our DFT code (14 atoms): 157 s on 8 vCPUs (Intel Xeon).", "DD-RSH-CAM single point, with a search for lower states, in our DFT code (70 atoms): 682 s on 8 vCPUs (AMD EPYC).", "DD-RSH-CAM relaxation, with a search for lower states, in our DFT code, 4 runs (70 to 71 atoms): 520 to 4,826 s each on 8 vCPUs (AMD EPYC, Intel Xeon).", "DD-RSH-CAM band edges of the host in our DFT code (14 atoms): 86 s on 16 vCPUs (AMD EPYC).", "DD-RSH-CAM relaxation of the host's own cell in our DFT code (14 atoms): 487 s on 8 vCPUs (Intel Xeon).", "DD-RSH-CAM band edges of the host in our DFT code (14 atoms): 159 s on 8 vCPUs (AMD EPYC).", "HSE06 single point of a reference in our DFT code (1 atoms): 10 s on 8 vCPUs (AMD EPYC).", "r²SCAN single point, with a search for lower states, in our DFT code, 2 runs (70 to 71 atoms): 57 to 101 s each on 8 vCPUs (AMD EPYC, Intel Xeon).", "r²SCAN single point of a reference in our DFT code (1 atoms): 3 s on 8 vCPUs (AMD EPYC)."]}